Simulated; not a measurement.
{"formula": "Ru2Ir", "space_group": "Cmcm", "property": "plasma frequency and Fermi velocity", "method": {"name": "r²SCAN", "program": "The DFT code and BoltzTraP2 26.3.1", "known_error": "In our tests on 28 metals, its plasma frequencies missed the measured ones by 13% in the median and were mostly too high, most of all in the magnets Fe and FeSn, at 1.7 and 2.6 times the measured."}, "notes": ["BoltzTraP2 interpolated the bands from 7715 irreducible k-points. The sums over the Fermi surface are at 300 K, without spin–orbit coupling. The plasma frequency is Drude's, unscreened. All electrons are taken to have one mean free path λ, which isn't calculated. Correlations that make electrons heavier are left out."], "structure": {"cell": {"a": 2.714, "b": 14.119, "c": 4.296}, "sites": [["Ru", "4c", 0, 0.0563, 0.25], ["Ru", "4c", 0, 0.7217, 0.25], ["Ir", "4c", 0, 0.3886, 0.25]], "relaxed_in": "r²SCAN", "starting_structure": "a calculated one from the Alexandria database"}, "values": {"plasma_frequency_eV": 7.86, "rms_fermi_velocity_1e5_m_per_s": 6.45, "resistivity_times_mean_free_path_1e-16_ohm_m2": 5.41, "lowest_plasma_frequency_eV": 6.8, "highest_plasma_frequency_eV": 8.57, "resistivity_times_mean_free_path_along_best_axis_1e-16_ohm_m2": 4.44, "resistivity_times_mean_free_path_along_worst_axis_1e-16_ohm_m2": 7.22}, "ground_state": {"method": "r²SCAN", "program": "dft", "energy_above_hull_meV_per_atom": 0, "magnetic_order": "none"}, "notes_on_the_results": {"notes": ["The plasma frequency is 8.57 eV along c, 8.10 along a and 6.80 along b, with a root mean square of 7.86. On their own k-mesh, these sums have 0.78 states per eV and atom at the Fermi level.", "The resistivity times λ is 4.44 × 10⁻¹⁶ Ω m² along c, 5.23 along a and 7.22 along b, with a harmonic mean of 5.41."]}, "run_times": {"this_property": ["r²SCAN single point with band energies, 5 runs (6 atoms, 560 k-points): from 18 s to 27 s (both of those: bands at 320 k-points) on 4 vCPUs (AMD EPYC), summing to 1.8 min.", "r²SCAN single point with band energies, 10 runs (6 atoms, 560 k-points): from 8 s (bands at 399 k-points) to 15 s (bands at 1,407 k-points) on 16 vCPUs (AMD EPYC), summing to 2.0 min.", "BoltzTraP2, band interpolation and Boltzmann transport, 4 runs (6 atoms, 10 bands): from 12 s (170 irreducible k-points) to 49 s (2,814 irreducible k-points) on 4 vCPUs (AMD EPYC), summing to 99 s.", "BoltzTraP2, band interpolation and Boltzmann transport (6 atoms, 10 bands, 7,715 irreducible k-points): 4.0 min on 32 vCPUs (AMD EPYC).", "Together these used 2.9 vCPU-hours."]}}